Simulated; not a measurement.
{"formula": "K4Mg3F10", "space_group": "I4/mmm", "property": "effective masses", "method": {"name": "r²SCAN without spin–orbit coupling or phonons, as the bare bands' conductivity masses, averaged over each edge's carriers at 300 K", "program": "The DFT code and BoltzTraP2 26.3.1", "known_error": "We have no test on bands as narrow as its holes', whose masses depend strongly on the functional, and whose real carriers often hop as small polarons, while in our tests the electrons' masses of 12 semiconductors were 8% off HSE06's."}, "notes": ["A carrier's mass is the harmonic mean over directions.", "The distance to the next band is the least at one k-point, among the states within 0.1 eV of the edge.", "Coordinates of k are in the reciprocal axes of the conventional cell.", "The remaining notes are on the crystal's structure and ground state.", "The gap of a halide in r²SCAN is typically 25 to 35% too narrow, by our tests."], "values": {"electron_mass_mₑ": 0.74, "electron_masses_by_direction_mₑ": {"in the ab plane": 0.59, "along c": 1.5}, "electron_density_of_states_mass_mₑ": 0.74, "effective_density_of_conduction_states_at_300_K_per_cm3": 1.6e+19, "conduction_bottom_at": "Γ", "distance_to_the_next_conduction_band_eV": 0.78, "hole_mass_mₑ": 8.7, "hole_masses_by_direction_mₑ": {"in the ab plane": 8.2, "along c": 9.7}, "hole_density_of_states_mass_mₑ": 10, "effective_density_of_valence_states_at_300_K_per_cm3": 8.2e+20, "valence_top_at": "zone-boundary point k = (0.5, 0.5, 0)", "distance_to_the_next_valence_band_eV": 0.0}, "structure": {"cell": {"a": 3.974, "c": 29.021}, "sites": [["K", "4e", 0, 0, 0.2965], ["K", "4e", 0, 0, 0.4316], ["Mg", "2a", 0, 0, 0], ["Mg", "4e", 0, 0, 0.1376], ["F", "4c", 0, 0.5, 0], ["F", "4e", 0, 0, 0.0687], ["F", "4e", 0, 0, 0.2061], ["F", "8g", 0, 0.5, 0.137]], "relaxed_in": "r²SCAN", "starting_structure": "a calculated one from the Alexandria database"}, "ground_state": {"method": "r²SCAN", "program": "dft", "energy_above_hull_meV_per_atom": 0, "magnetic_order": "none"}, "run_times": {"this_property": ["r²SCAN single point with band energies (17 atoms, 49 k-points, bands at 35 k-points): 17 s on 4 vCPUs (Intel Xeon).", "r²SCAN single point with band energies, 4 runs (17 atoms, 49 k-points): from 6 s (bands at 147 k-points) to 26 s (bands at 320 k-points) on 16 vCPUs, summing to 53 s.", "BoltzTraP2, band interpolation and Boltzmann transport (17 atoms, 10 bands, 272 irreducible k-points): 5 s on 4 vCPUs (AMD EPYC).", "Together these used 16 vCPU-minutes."]}}